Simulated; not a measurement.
{"property": "adsorption energy", "adsorbate": "pyridine", "adsorbate_name": "pyridine", "adsorbate_formula": "C5H5N", "surface": "bare amorphous InGaZnO₄", "definition": "The energy of the slab with one adsorbate, less those of the relaxed clean slab and the free adsorbate, so that a negative one means binding. It has no zero-point, thermal or spin–orbit term.", "method": "Plane-wave PAW DFT, with a dipole correction and Gaussian smearing of 0.01 eV, extrapolated to none. r²SCAN+rVV10 relaxed the slabs at a cutoff of 570 eV with the Γ point. rev-vdW-DF2, RPBE-D3, HSE06-D3 and ωB97M-V are self-consistent single points on those structures, at 510 eV (570 for ωB97M-V). D3 is the dftd3 library's, with zero damping for RPBE and Becke–Johnson damping for HSE06. The free adsorbate is in a box, at Γ, relaxed from a conformer that the learned potential OrbMol chose. The DFT code's cutoffs are the middle of a smooth edge, and its single points have its search for lower electronic states. The slab's runs have no spin, and that with the adsorbate was tested for a magnetic state.", "slab": "The slab was cut from a glass that the learned potential PET-MAD-S 1.6 quenched from the melt, and that r²SCAN+rVV10 relaxed to zero stress. Its lower part is held, and carries three split water molecules. That potential placed the water, and annealed the slab, and r²SCAN+rVV10 then chose among several forms. Its cell has 51 O, 12 Zn, 12 In, 12 Ga and 6 H, and one adsorbate on one side, which is 0.86 per nm².", "search": "The learned potential PET-MAD with D3 and another learned potential proposed poses from 240 starts and 64 further moves. DFT took a few steps in 10 trials, and went on to relax 3. The search was for the whole molecule, and didn't look for its reactions, whose products may lie much lower. Starts were put in contact, so a barrier may lie between the gas and a structure here.", "known_errors": "Against 25 measured energies of small molecules on bare MgO, TiO₂ and ZnO, r²SCAN+rVV10 passed our check. It missed them by 0.12 eV on average (20% of their mean), always binding too strongly, and changes between like cases by 0.08 eV (23%). The other methods' errors in the energies were 9% in rev-vdW-DF2, 17% in RPBE-D3, 24% in HSE06-D3 and 19% in ωB97M-V. None of those faces was a glass, so this case counts as unchecked. In 76 adsorptions of molecules on silicon and, less often, its oxide and nitride, mostly weak ones, the mean differences from our values corrected to CCSD(T) were 8% (0.05 eV) for r²SCAN+rVV10, 10% for rev-vdW-DF2, 12% for ωB97M-V, 15% for RPBE-D3 and 17% for HSE06-D3. In 70 random cases, two searches that were at least as thorough as this one differed by over 0.05 eV in five (by up to 1.2 eV, or about 50%), and in a sixth only one of them found a minimum with the molecule whole. So a lower structure is missed in a few per cent or more. In 25 cases, 1.3 to 2 times the area moved the energy by 0.02 eV on average (1%), and 0.19 at most. In 27 cases on nine crystalline faces, a slab half as thick again moved it by 0.01 eV on average (1%) and 0.08 at most, but on rutile TiO₂(110) the thickness moved it by up to 0.3 eV (12%). ", "notes": ["This is one patch of 1.2 nm² of one glass, whose sites differ from each other and from other patches'."], "adsorption_energy_eV": {"r²SCAN+rVV10": -1.91, "rev-vdW-DF2": -1.7, "RPBE-D3": -1.69, "HSE06-D3": -1.93, "ωB97M-V": -1.92}, "agreement": "The 5 functionals agree on the sign. They span 0.24 eV, or 13% of r²SCAN+rVV10's value.", "log10_of_the_desorption_rate_per_s": {"about": "Only an estimate, which takes the binding energy for the barrier. Its prefactor of 1e16 per second is assumed, and could be off by two or three powers of ten. Each 0.1 eV of error in the energy is about another, and r²SCAN+rVV10 mostly binds too strongly, so the true rate is probably higher, and may lie outside the range. A reaction may come first.", "150 °C": {"r²SCAN+rVV10": -7, "range_over_the_functionals": [-7, -4]}, "300 °C": {"r²SCAN+rVV10": -1, "range_over_the_functionals": [-1, 1]}}, "in_r²SCAN+rVV10": {"geometry": {"about": "A bond here is a distance within 0.4 Å of the sum of two covalent radii, or 0.3 Å with H.", "binding": "Its N is bonded to 1 Zn of the surface.", "bonds_to_the_surface": {"adsorbate N (which had bonds to 2 C) to surface Zn (which had bonds to 3 O)": {"ang": [2.02], "bond_index_ICOBI": [0.26]}}, "height_of_its_lowest_N_over_the_outermost_O_ang": 0.38, "its_most_changed_bonds_free_and_adsorbed_ang": {"C–N": [[1.334, 1.345], [1.334, 1.344]]}, "angles_free_and_adsorbed_deg": {"at its bonded N": [[117.1], [119.4]]}, "largest_move_in_the_slab_but_for_H_ang": {"Zn": 0.38}, "shortest_distance_to_its_periodic_images_ang": 6.96}, "parts_of_the_energy_eV": {"straining_the_slab": 0.33, "straining_the_adsorbate": 0.04, "joining_the_two_in_those_shapes": -2.28}, "rVV10's_term_within_the_whole_eV": -0.28, "bader_charges_e": {"net_on_the_adsorbate's_atoms": 0.12, "at_its_closest_bonds_before_and_after": {"adsorbate N (which had bonds to 2 C)": [-1.24, -1.34], "surface Zn (which had bonds to 3 O)": [1.28, 1.3]}}, "dipole_of_the_free_adsorbate_debye": 2.27, "shift_of_the_vacuum_level_on_adsorption_eV": -1.37, "other_relaxed_structures": [{"binding": "Its N is bonded to 1 Ga of the surface.", "closest_bonds": ["adsorbate N (which had bonds to 2 C) to surface Ga (which had bonds to 4 O), 2.09 Å"], "energy_from_the_same_zero_eV": -1.75}], "structure": {"about": "In Å, from the slab's nearest atom, with z along the outward normal.", "cell_ang": [[10.829, 0.0, 0.0], [0.318, 10.751, 0.0], [0.0, 0.0, 32.0]], "adsorbate": ["C 1.67 -0.24 4.46", "C 1.83 0.88 3.66", "C 1.27 0.88 2.40", "N 0.56 -0.16 1.93", "C 0.37 -1.24 2.72", "C 0.92 -1.31 3.99", "H 2.11 -0.27 5.45", "H 2.39 1.75 3.98", "H 1.36 1.75 1.74", "H -0.25 -2.03 2.32", "H 0.75 -2.19 4.59"], "nearest_atoms_of_the_slab": ["Zn 0.00 0.00 0.00", "O -1.89 -2.98 1.20", "O 2.30 3.72 1.55", "O 0.33 1.84 -0.44", "O 1.09 -4.01 0.71", "Ga -0.76 -4.07 0.28", "In 3.78 2.99 0.38", "O 3.14 1.39 -0.75", "O 1.32 -1.27 -0.94", "Ga -2.29 -1.97 -0.28", "O -1.84 -0.24 -0.57", "Ga 1.72 4.93 0.38", "Zn 2.27 -2.80 -0.01", "Ga -0.75 3.28 -0.79", "O -1.00 -3.06 -1.25", "O -0.17 4.83 0.05", "Zn 3.33 -0.46 -0.80"]}}, "orbital_levels_from_the_vacuum_eV": {"about": "A thin slab's edges differ from a thick crystal's, and may be those of either face. An empty level within 1.2 eV of the vacuum is left out.", "r²SCAN+rVV10": {"clean_slab_over_the_whole_zone": {"highest_filled": -7.22, "lowest_empty": -5.28}, "free_adsorbate": {"highest_filled": -6.22, "lowest_empty": -1.66}, "with_the_adsorbate_on_the_mesh": {"highest_filled": -5.98, "lowest_empty": -3.91, "shares_of_those_on_the_adsorbate": [0.0, 0.01]}}, "HSE06": {"clean_slab_over_the_whole_zone": {"highest_filled": -8.01, "lowest_empty": -4.99}, "free_adsorbate": {"highest_filled": -7.09, "lowest_empty": -1.31}, "with_the_adsorbate_on_the_mesh": {"highest_filled": -6.83, "lowest_empty": -3.61, "shares_of_those_on_the_adsorbate": [0.0, 0.01]}}}, "runs_below": "They are those on the slab with its adsorbate, and any that ran out of memory. The references' had like inputs, and are left out with their warnings. The first steps were stopped after six on purpose, which the DFT code can call a failure.", "run_times": ["relaxations with a learned potential, and not DFT (104 atoms): 34 s on one shared H100.", "search for poses with the learned potential PET-MAD-S 1.6.0 and D3 (104 atoms): 1,170 s on 16 vCPUs (AMD EPYC).", "r²SCAN+rVV10 first steps from several poses in the DFT code, 3 runs (104 atoms): 201 to 421 s each on 8 vCPUs (AMD EPYC).", "r²SCAN+rVV10 relaxation, 3 runs (104 atoms): 40 to 48 s each on 8 vCPUs (AMD EPYC).", "r²SCAN+rVV10 single point, 3 runs (104 atoms): 195 to 366 s each on 8 vCPUs (AMD EPYC).", "rev-vdW-DF2 and RPBE single points (104 atoms): 55 s on 8 vCPUs (AMD EPYC).", "HSE06 single point (104 atoms): 19 s on one H200.", "ωB97M-V single point (104 atoms): 20 s on one H200."]}